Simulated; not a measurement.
{"formula": "Sr3Te2S", "space_group": "P-3m1", "property": "large polarons", "method": {"name": "r²SCAN+rVV10, by Fröhlich's model and Feynman's solution of it, from the band masses, the Born charges and the vibrations at Γ, with the response to a field in r²SCAN", "program": "dft", "known_error": "In our tests on six simple semiconductors and halides, the electrons' coupling lay within 20% of the value that follows from measurements in five (listed by Devreese, arXiv:cond-mat/0004497) and was half of it in CuCl (whose measured phonon we took from memory), and holes, edges of d or f bands and compounds of Pb, Bi or Po weren't tested."}, "notes": ["Spin–orbit coupling is left out. Where an edge is made of the levels of Te, other than s levels, it can change that carrier's mass severalfold, and the other values change with the mass.", "Masses are in electron masses, at the polar phonons' energy from each band edge, and α is the Fröhlich coupling. The model leaves out short-range forces, which can trap a carrier whatever its α.", "The remaining notes are on the crystal's structure and ground state.", "The gap in r²SCAN+rVV10 is typically 20 to 30% too narrow, by our tests.", "With spin–orbit coupling a gap in r²SCAN+rVV10 is usually too narrow, so it needn't be nearer the real one than the gap without."], "structure": {"cell": {"a": 4.55, "c": 11.216}, "sites": [["Sr", "1a", 0, 0, 0], ["Sr", "2d", "1/3", "2/3", 0.3537], ["Te", "2d", "1/3", "2/3", 0.8233], ["S", "1b", 0, 0, 0.5]], "relaxed_in": "r²SCAN+rVV10", "starting_structure": "a calculated one from the Open Quantum Materials Database"}, "values": {"electron_frohlich_coupling": 1.52, "electron_polaron_binding_meV": 39, "electron_polaron_mass_m_e": 0.51, "hole_frohlich_coupling": 1.8, "hole_polaron_binding_meV": 47, "hole_polaron_mass_m_e": 0.88, "mean_longitudinal_polar_phonon_meV": 25}, "ground_state": {"method": "r²SCAN+rVV10", "program": "dft", "energy_above_hull_meV_per_atom": 37, "magnetic_order": "none"}, "notes_on_the_results": {"notes": ["ε∞ is 5.11 and ε₀ is 10.6, and 1/ε∞ − 1/ε₀, as a mean over directions, is 0.101. The longitudinal polar modes that screen most lie between 20 and 29 meV.", "Electrons, at M: the conductivity mass is 0.37, and α uses ⟨√m⟩² = 0.42. Summed over the polar modes, α is 1.52, and with a mean phonon of 25 meV the length √(ħ/2mω) is 19.0 Å. The polaron is bound by 39.4 meV, and its mass is 0.51. With the band's anisotropy, the coupling is taken to add to the polaron's mass as α = 1.72 would in a round band. By direction and band, the masses run from about 0.27 to 1.3 or more, so one mass stands for them only roughly.", "Holes, at Γ: the conductivity mass is 0.61, and α uses ⟨√m⟩² = 0.59, over 2 bands. Summed over the polar modes, α is 1.80, and with a mean phonon of 26 meV the length √(ħ/2mω) is 16.0 Å. The polaron is bound by 47.0 meV, and its mass is 0.88. The bands' mixing, which is left out, would make the polaron heavier. By direction and band, the masses run from about 0.21 to 1.2 or more, so one mass stands for them only roughly."]}, "run_times": {"this_property": ["r²SCAN+rVV10 finite-difference Γ-point phonons with their ground state (6 atoms, 72 k-points): 12 s on 16 vCPUs (AMD EPYC).", "r²SCAN DFPT permittivity and Born charges with their ground state (6 atoms, 72 k-points, further k-points of its own for the field's response): 54 s on 4 vCPUs (AMD EPYC).", "r²SCAN+rVV10 single point with band energies, 2 runs (6 atoms, 50 k-points): 12 s (bands at 98 k-points) and 15 s (bands at 56 k-points) on 4 vCPUs.", "Together these used 8.6 vCPU-minutes."]}}